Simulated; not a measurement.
{"step": "RuF5* + AlH2* → RuF4* + AlH2F*", "face": "RuAl(100)", "about": "Part of a network of reactions for the thermal atomic layer deposition of RuAl on itself. The slab was cut from the crystal at rev-vdW-DF2's lattice (a = 2.993 Å), and is 8.8 Å thick, with its lowest 57% of atoms held and Al outermost. In rev-vdW-DF2 it had the lowest surface energy of 8 endings of 5 low-index faces that aren't polar, each in its smallest cell, at chemical potentials midway between those of the film's equilibria with its two neighbouring solids. In rev-vdW-DF2's tests of this slab with Cl, CO and an adatom, a finer k-mesh than the energies' moved an energy of adsorption by up to 0.02 eV (0.9%), a wider cell (where the site was the same) by 0.02 eV (0.9%), and more held layers by 0.02 eV (1.2%), where the percentages are of those energies' mean size.", "method": "Plane-wave PAW DFT in our DFT code. rev-vdW-DF2 made the structures and vibrations, from starts that learned potentials proposed, and r²SCAN+rVV10, optB88-vdW and RPBE are single points on those structures. optB88-vdW is close kin to rev-vdW-DF2, so their agreement shows little, and RPBE has no dispersion, so it binds large fragments too weakly. A star marks what is adsorbed. Each fragment is alone in its cell on a clean face, where a film that grows is crowded and rough. Energies are electronic, with no zero-point energy unless they say so. The slab is Al48Ru36, with its lowest 48 atoms held, in a cell of 1.07 nm² by 25 Å, with a dipole correction. Its k-mesh is 2×2 shifted for structures and 3×3 for energies, which are extrapolated from a Gaussian smearing of 0.2 eV. Each energy had a search for lower electronic states. rev-vdW-DF2's also tested for a magnet, and the other methods have spin only where it found one. Wavenumbers are with the slab held still, so by the reduced mass the stretch of a bond to one of its atoms is too low, by up to about half where that atom is much the lighter. Reactants and products are each at their lowest found, and apart, from runs that aren't among those timed here. For a metal complex that any cycle doses, a whole silane, H2, O2, O3 and N2O, that is only among the forms in which it lands from the gas. Atoms count as bonded within 1.22 times the sum of their covalent radii plus 0.1 Å, and hollows of different stacking aren't told apart.", "search": "The learned potential PET-MAD began 36 scans and 80 guesses with the bonds half made, and refined the lowest, which it also tried at 24 other places. Another learned potential climbed from 32 copies of the lowest tops. DFT tried 2 of the lowest paths, and a lower one may exist. Moves between sites and conformers are taken to be faster than the step. One calculator jumped between all these structures, which is the likely cause of any warning on its trajectory's energy.", "known_errors": ["Against 15 barriers of small molecules on Ru, Rh, Ir and NiAl, derived from measurements (three are those of functionals that match molecular beams, one of them RPBE), the mean absolute error was 0.41 eV (46% of the mean size) in rev-vdW-DF2, 0.50 (55%) in r²SCAN+rVV10, 0.35 (39%) in optB88-vdW and 0.16 (18%) in RPBE. On average rev-vdW-DF2 put the 7 from the gas 0.56 eV (77%) too low, the 5 splittings on the surface 0.29 eV (31%) too low and the 3 recombinations 0.28 eV (22%) too high. In rev-vdW-DF2, 29 differences between them of over 0.2 eV (0.87 on average) were 58% off, and 86% had the right sign. So rev-vdW-DF2 missed our pass mark (0.2 eV and 25%, with differences under 50% off and 85% right in sign). RPBE met it. Trends between faces are barely tested. No measured case had a halogen, a precursor or a large ligand, or was on Mo or a silicide.", "In all 26 whole reactions that were checked against tabulated enthalpies (of metal halides, carbonyls and RuO₄), all four methods put the way from the gaseous precursor to the film too far uphill, by a mean 1.6 to 1.9 eV a molecule (47% to 57% of the mean size). Their spread doesn't show this error, and how it's shared among the steps is unknown.", "A random 162 steps were searched again on PET-MAD alone, about three times as hard and from another seed. In rev-vdW-DF2 its top was over 0.1 eV lower (about 14% of a typical barrier) in 24, and that much higher in 11. Only 10 of the lower ones were converged saddles that lead to the products, and those were at most 0.5 eV lower.", "As a test of the program alone, VASP made r²SCAN+rVV10 single points on the same structures for 1099 steps of smaller fragments without spin. Its barriers differed from our DFT code's by a mean 0.004 eV (0.6% of their mean size), and by at most 0.03."], "outcome": "The top is a saddle that was converged on DFT's forces, with a negative curvature along its mode. DFT relaxations from its two sides gave the structures before and after it. Those could stop at 0.05 eV/Å, so either may be a shelf and no true minimum.", "top_above_the_reactants_eV": {"rev-vdW-DF2": 0.91, "r²SCAN+rVV10": 1.05, "optB88-vdW": 0.88, "RPBE": 0.91, "range": "0.17 eV, 18% of their mean size (0.17 eV without RPBE)"}, "reaction_energy_eV": {"rev-vdW-DF2": -2.12, "r²SCAN+rVV10": -2.38, "optB88-vdW": -2.18, "RPBE": -1.99, "range": "0.39 eV, 18% of their mean size (0.26 eV without RPBE)", "signs": "agree"}, "rates": {"about": "By transition-state theory, at kT/h over the highest in free energy of the top and the two sides, with no tunnelling, diffusion or count of equivalent paths. Where two fragments meet, a constant is per site, and is to be multiplied by both coverages. The adsorbate's atoms vibrate harmonically on a rigid slab, with imaginary modes and those under 50 cm⁻¹ raised to that, which understates the entropy of what is loosely bound.", "°C": [200, 300, 400], "forward": {"rev-vdW-DF2_zero_point_change_to_the_top_eV": -0.04, "rev-vdW-DF2_prefactor_over_the_top_at_300_°C_per_s": "2.2e+13", "log10_rate_constant_per_s": {"rev-vdW-DF2": [4.0, 5.7, 6.8], "r²SCAN+rVV10": [2.5, 4.4, 5.8], "optB88-vdW": [4.3, 5.9, 7.1], "RPBE": [4.0, 5.7, 6.8], "range": [1.8, 1.5, 1.3], "range_without_RPBE": [1.8, 1.5, 1.3]}}, "backward": {"rev-vdW-DF2_zero_point_change_to_the_top_eV": -0.04, "rev-vdW-DF2_prefactor_over_the_top_at_300_°C_per_s": "3.1e+13", "log10_rate_constant_per_s": {"rev-vdW-DF2": [-18.4, -12.8, -8.9], "r²SCAN+rVV10": [-22.6, -16.3, -11.8], "optB88-vdW": [-18.7, -13.0, -9.1], "RPBE": [-17.0, -11.6, -7.9], "range": [5.6, 4.7, 3.9], "range_without_RPBE": [4.2, 3.5, 2.9]}}}, "in_rev-vdW-DF2": {"apart": {"RuF5*": "Ru to 4 Al and 1 Ru; F to 1 Al (×4)", "AlH2*": "Al to 4 Al and 1 Ru; H to 1 Al (×2)", "AlH2F*": "Al to 4 Al and 1 Ru; F to 1 Al; H to 1 Al", "RuF4*": "Ru to 4 Al and 1 Ru; F to 1 Al (×4)"}, "along_the_path": {"before": {"eV_against_the_top_on_the_structures_mesh": -0.64, "parting_Ru1–F2_Å": 2.11, "forming_F2–Al7_Å": 4.81, "bonded": "Ru to 4 Al and 1 Ru; F to 1 Al (×4); Al to 4 Al and 1 Ru; H to 1 Al (×2)"}, "top": {"eV_against_the_top_on_the_structures_mesh": 0.0, "parting_Ru1–F2_Å": 2.78, "forming_F2–Al7_Å": 3.93, "bonded": "Ru to 4 Al and 1 Ru; F to 1 Al (×4); Al to 4 Al and 1 Ru; H to 1 Al (×2)"}, "after": {"eV_against_the_top_on_the_structures_mesh": -2.77, "parting_Ru1–F2_Å": 4.92, "forming_F2–Al7_Å": 1.79, "bonded": "Ru to 4 Al and 1 Ru; F to 1 Al (×5); Al to 4 Al and 1 Ru; H to 1 Al"}}, "at_the_top": {"bonds_to_the_slab_Å": {"Ru1–Al(s)": [2.57, 2.7, 2.78, 2.94], "Ru1–Ru(s)": [3.12], "F2–Al(s)": [1.78], "F3–Al(s)": [1.77], "F4–Al(s)": [1.78], "F5–Al(s)": [1.78], "Al7–Al(s)": [2.68, 2.71, 2.75, 2.83], "Al7–Ru(s)": [2.94], "H8–Al(s)": [1.77], "H9–Al(s)": [1.78]}, "own_bonds_Å": {"Ru1–F3": 2.12, "Ru1–F4": 2.13, "Ru1–F5": 2.12, "Ru1–F6": 1.91, "Al7–H8": 1.74, "Al7–H9": 1.74}, "bader_charge_e": -4.0, "bader_charges_e": {"Ru1": 0.63, "F2": -0.9, "F3": -0.81, "F4": -0.81, "F5": -0.81, "F6": -0.57, "Al7": 0.94, "H8": -0.83, "H9": -0.83}, "work_function_eV": {"clean": 3.36, "with_it": 5.54}, "d_band_centre_of_the_bonded_atoms_when_clean_eV": -1.24, "largest_move_of_a_slab_atom_Å": 0.19, "wavenumbers_cm-1": "182i 59 66 94 108 121 149 154 156 165 175 191 218 305 346 353 446 460 462 465 545 576 669 1118 1175 1286 1310", "structure_Å": "Ru1 0.00 0.00 1.90; F2 -2.77 0.03 1.66; F3 2.10 0.30 1.87; F4 0.50 -2.07 1.96; F5 -0.31 2.09 1.95; F6 -0.46 -0.07 3.75; Al7 -4.81 3.38 1.75; H8 -5.17 5.08 1.83; H9 -6.50 2.99 1.86; Ru(s) 0.21 -0.01 -1.21; Al(s) 2.31 0.39 0.12; Al(s) -1.87 -0.41 0.18; Al(s) 0.60 -2.10 0.18; Al(s) -0.20 2.06 0.17; Ru(s) -4.80 3.31 -1.19; Al(s) -6.92 2.88 0.13; Al(s) -5.21 5.46 0.11; Al(s) -2.67 3.67 0.04; Al(s) -4.23 1.18 0.08"}}, "run_times": ["a search for a fragment's poses with the learned potential PET-MAD (90 atoms): 1,112 s on 16 vCPUs (Intel Xeon).", "a search for a step's saddles with the learned potential PET-MAD (93 atoms): 3,121 s on 16 vCPUs (AMD EPYC).", "rev-vdW-DF2 search for a saddle and its ends in our DFT code, with the learned potential PET-MAD choosing the steps, 2 runs (93 atoms): 519 to 627 s each on 16 vCPUs (AMD EPYC).", "rev-vdW-DF2 relaxation of a slab in our DFT code (84 atoms): 28 s on 16 vCPUs (AMD EPYC).", "rev-vdW-DF2 single point on a slab in our DFT code, with a search for lower electronic states, 3 runs (84 to 93 atoms): 19 to 861 s each on 16 vCPUs (AMD EPYC, Intel Xeon).", "r²SCAN+rVV10 single point on a slab in our DFT code, with a search for lower electronic states, 2 runs (84 to 93 atoms): 89 to 146 s each on 16 vCPUs (AMD EPYC).", "optB88-vdW single point on a slab in our DFT code, with a search for lower electronic states, 2 runs (84 to 93 atoms): 42 to 123 s each on 16 vCPUs (AMD EPYC, Intel Xeon).", "RPBE single point on a slab in our DFT code, with a search for lower electronic states, 2 runs (84 to 93 atoms): 21 to 57 s each on 16 vCPUs (AMD EPYC, Intel Xeon).", "searches for saddles and their ends with a learned potential, and not DFT (93 atoms): 29 s on one shared H100.", "rev-vdW-DF2 force constants of an adsorbate by finite differences in our DFT code, 2 runs (93 atoms): 251 to 526 s each on 16 vCPUs (AMD EPYC, Intel Xeon)."]}